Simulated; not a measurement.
{"formula": "Nb6O13", "space_group": "C2/m", "property": "optical response and colour of a metal", "method": {"name": "r²SCAN", "program": "dft", "known_error": "In our tests on 21 metals, its reflectance near 633 nm missed the measured one by 4 percentage points in the median, but by 19 to 28 in copper, TiN and AuAl₂, and in an earlier test by 38 in VN."}, "notes": ["The spectrum is that of independent particles, without local fields or spin–orbit coupling. The free electrons' damping isn't calculated, but taken as 0.1 eV. The transitions between bands are smeared by 0.1 eV, and their lifetimes, which would smooth peaks and dips, are left out.", "A reflectance is a flat surface's at normal incidence, and the colour is that of its mirror reflection in daylight. They and ε are means over polarisations. The film is free-standing and has that mean ε, and the sunlight is AM1.5G. The sphere is far smaller than the wavelength, and a value for a range is a mean over photon energy. The dip is the lowest clear local minimum from 390 to 750 nm, and its place is only rough.", "Correlation, which makes the electrons of a narrow d band heavier, is left out, so the real plasma energies are probably lower.", "The lowest plasmon is taken as the first energy at which ε₁ rises through zero with an ε₂ under 2, or under 5 if that zero is sharp. The strongest peak of energy loss can lie far higher. Over 8 eV ε₁ often grazes zero, so the plasmon can be many eV wide, and another zero could have counted. Its energy hasn't been tested against measurement."], "values": {"unscreened_plasma_energy_of_free_electrons_eV": 0.99, "least_unscreened_plasma_energy_over_polarisations_eV": 0.54, "polarisation_of_plasmon_and_onset": "in the direction in which the crystal conducts best", "lowest_plasmon_eV": 12.56, "interband_onset_eV": null, "reflectance_percent": {"450 nm": 12, "550 nm": 18, "633 nm": 28, "650 nm": 29}, "permittivity_at_633_nm": {"ε1": 1.6, "ε2": 4.2}, "dip_in_reflectance": {"wavelength_nm": 480, "reflectance_percent": 11}, "interband_ε2": {"0.5 eV": 8.0, "0.75 eV": 12, "1 eV": 7.5, "1.25 eV": 5.8, "1.5 eV": 5.9, "2 eV": 3.7, "3 eV": 1.6, "5 eV": 4.2}, "colour_CIELAB": {"L*": 51, "a*": 14, "b*": 16, "C*": 21}, "sunlight_absorbed_by_an_opaque_piece_percent": 76, "daylight_through_a_10_nm_film_percent": 76, "width_of_hyperbolic_range_eV": 0.0, "absorption_of_a_small_sphere_in_water_um2_per_um3": {"400 to 700 nm": 12, "700 to 1350 nm": 7.7}, "mean_interband_ε2_from_800_to_2500_nm": 7.8}, "structure": {"cell": {"a": 13.028, "b": 3.858, "c": 10.605, "beta": 103.14}, "sites": [["Nb", "4i", 0.0791, 0, 0.599], ["Nb", "4i", 0.1408, 0, 0.9736], ["Nb", "4i", 0.2109, 0, 0.3552], ["O", "2a", 0, 0, 0], ["O", "4i", 0.0752, 0, 0.3958], ["O", "4i", 0.1068, 0, 0.7983], ["O", "4i", 0.1813, 0, 0.1847], ["O", "4i", 0.2543, 0, 0.5955], ["O", "4i", 0.3157, 0, 0.0048], ["O", "4i", 0.3769, 0, 0.3991]], "relaxed_in": "r²SCAN", "starting_structure": "a guess, made by putting other elements into another crystal's structure, and relaxing or resizing it with learned potentials"}, "ground_state": {"method": "r²SCAN", "program": "dft", "energy_above_hull_meV_per_atom": 32, "magnetic_order": "none"}, "notes_on_the_results": {"notes": ["The free electrons' plasma energy is 0.99 eV (1.3 along b, 1.0 at 4° from a and 0.5 nearly perpendicular to the ab plane). The plasmon is given for light polarised in the direction in which the crystal conducts best. That polarisation's ε₁ first rises through zero at 0.48 eV, but with an ε₂ of 6.8 that is too damped to count as a plasmon. The lowest zero that is sharp, or has little loss, is the plasmon at 12.56 eV.", "Up to 8 eV, the mean ε₂ of the transitions between bands has local peaks of 12 at 0.8 eV, 1.9 at 3.1 eV and 7.3 at 5.8 eV. For light polarised in the direction in which the crystal conducts best, the ε₂ of the transitions between bands is already over 1 at 0.3 eV, the lowest energy that is looked at, so no onset is given. But it falls under 1 higher up. Counting only energies below 5 eV, it stays there longest from 2.58 eV, and that stretch ends at 4.21 eV. A clear window, in which it stays under 1 just above the plasmon, is looked for only where the plasmon lies under 5 eV.", "At 633 nm, by axis, ε is −3.3 + 5.8i at 3° from c, 3.1 + 3.1i along b and 4.9 + 3.7i nearly perpendicular to the bc plane. Depending on the polarisation, the reflectance runs from 17 to 48%, a contrast of 32 points by the unrounded values.", "Between 0.5 and 5 eV, a small sphere of it in water absorbs with its most prominent peak at 2.09 eV, where its cross-section for each volume is 24 μm² per μm³ and ε is −1.6 + 3.5i for the polarisation that absorbs most. The sphere's plasmon needs ε₁ near −3.5 and a small ε₂.", "From 1.73 eV to 2.30 eV, ε₁ is negative for one polarisation and positive for another, and that is the widest of several such stretches. But to count as hyperbolic it has to be larger in size than ε₂ in both, and no such range is 0.05 eV wide. Within that stretch it comes nearest at 2.00 eV, where ε is −2.9 + 4.8i at 3° from c and 5.0 + 3.4i nearly perpendicular to the bc plane."]}, "run_times": {"this_property": ["r²SCAN single point with independent-particle optics (19 atoms, 225 k-points, 111 empty bands): 17 min on 16 vCPUs (AMD EPYC)."]}}